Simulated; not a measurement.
{"formula": "SrUO2(TeO3)2", "space_group": "C2/m", "property": "effective masses", "method": {"name": "r²SCAN+rVV10 without spin–orbit coupling or phonons, as the bare bands' conductivity masses, averaged over each edge's carriers at 300 K", "program": "The DFT code and BoltzTraP2 26.3.1"}, "notes": ["The layers lie in the bc plane.", "A carrier's mass is the harmonic mean over directions.", "The distance to the next band is the least at one k-point, among the states within 0.1 eV of the edge.", "A density-of-states mass gives the effective density of states at 300 K, and can lie under the conductivity mass where a band isn't parabolic.", "Values are capped at 50 mₑ. A heavier mass is only rough, and the interpolation's noise can make it far too light.", "In reality an actinide's 5f bands are much changed by spin–orbit coupling and by correlation, which are left out, so the figures for any edge that is made of them are only a rough guide.", "Coordinates of k are in the reciprocal axes of the conventional cell.", "The remaining notes are on the crystal's structure and ground state.", "Where empty 5f levels set the gap, that in r²SCAN+rVV10 can be far narrower than a hybrid functional's, and we haven't tested it against measurement.", "With spin–orbit coupling a gap in r²SCAN+rVV10 is usually too narrow, so it needn't be nearer the real one than the gap without."], "caution": "Some of these results are doubtful; see the notes after them.", "values": {"electron_mass_mₑ": "over 50", "electron_masses_by_direction_mₑ": {"along a": "over 50", "along b": "over 50", "normal to the ab plane": "over 50"}, "electron_mass_within_layers_mₑ": "over 50", "electron_density_of_states_mass_mₑ": 34, "effective_density_of_conduction_states_at_300_K_per_cm3": 4.9e+21, "conduction_bottom_at": "zone-boundary point k = (0, 0, 0.5)", "distance_to_the_next_conduction_band_eV": 0.17, "hole_mass_mₑ": 2.2, "hole_masses_by_direction_mₑ": {"at 2° from a": 1.1, "at 2° from the normal to the ab plane": 4.5, "along b": 5.0}, "hole_mass_within_layers_mₑ": 3.8, "hole_density_of_states_mass_mₑ": 3.3, "effective_density_of_valence_states_at_300_K_per_cm3": 1.5e+20, "valence_top_at": "Γ", "distance_to_the_next_valence_band_eV": 0.32}, "structure": {"cell": {"a": 13.088, "b": 5.752, "c": 5.46, "beta": 110.96}, "sites": [["Sr", "2a", 0, 0, 0], ["U", "2d", 0, 0.5, 0.5], ["Te", "4i", 0.2126, 0, 0.7227], ["O", "4i", 0.1772, 0, 0.3657], ["O", "4i", 0.4299, 0, 0.7342], ["O", "8j", 0.1109, 0.2274, 0.7534]], "relaxed_in": "r²SCAN+rVV10", "starting_structure": "a calculated one from the Alexandria database"}, "ground_state": {"method": "r²SCAN+rVV10", "program": "dft", "energy_above_hull_meV_per_atom": 28, "magnetic_order": "none"}, "notes_on_the_results": {"notes": ["Electrons, whose edge lies at the zone-boundary point k = (0, 0, 0.5): 82 mₑ along a, 290 along b and 1200 normal to the ab plane, with a harmonic mean of 180. Within the layers the mass runs from 290 mₑ along b to 420 along c, with a harmonic mean of 340. Their density-of-states mass, with all bands and valleys, is 33.7 mₑ. At the edge's own wavevector, the next band lies 0.23 eV higher. Among the states within 0.1 eV of the edge, that vertical distance falls to about 0.17 eV."], "on_the_method": {"known_error": "We have no test on bands as narrow as its electrons', whose masses depend strongly on the functional, and whose real carriers often hop as small polarons."}}, "run_times": {"this_property": ["r²SCAN+rVV10 single point with band energies, 5 runs (12 atoms, 48 k-points): from 8 s (bands at 80 k-points) to 27 s (bands at 320 k-points) on 16 vCPUs, summing to 93 s.", "BoltzTraP2, band interpolation and Boltzmann transport (12 atoms, 6 bands, 593 irreducible k-points): 9 s on 4 vCPUs (AMD EPYC).", "Together these used 25 vCPU-minutes."]}}